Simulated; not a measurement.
{"formula": "SrMgNiH4", "space_group": "P2_13", "property": "point defect", "of": {"defect": "Sr vacancy"}, "method": {"name": "DD-RSH-CAM supercell at one k-point, with the atoms held where r²SCAN left them after a search in PBEsol, and corrected for its size", "program": "VASP 6.6.1, with our DFT code for the band gap and the permittivities, our DFT code for the step to the valence-band top, and pydefect 0.10.1 for the correction", "known_error": "This sort of defect wasn't checked systematically, but donors' levels deeper than 0.1 eV were 0.4 eV from measured ones on average, and anion vacancies' 0.2 eV. Any check of this hybrid's levels against measurement, here or in the notes, used r²SCAN's step from the supercell's highest filled level to the valence-band top. None was repeated with the hybrid's own step, which is used here. That step is calculated in our DFT code, and is taken to be the same in VASP."}, "notes": ["Each charge's spin was chosen at a k-point that splits degenerate levels, and in PBEsol unless another came close there, so a higher one may be the true one.", "The remaining notes are on the crystal's structure and ground state.", "The gap in r²SCAN is typically 20 to 30% too narrow, by our tests."], "caution": "Some of these results are doubtful; see the notes after them.", "values": {"host_band_gap_eV": 3.19, "stable_charges": [0, -1, -2], "further_charges_may_be_stable": true, "transition_levels": [{"charges": "0/-1", "above_valence_band_eV": 2.63, "below_conduction_band_eV": 0.56}, {"charges": "-1/-2", "above_valence_band_eV": 2.81, "below_conduction_band_eV": 0.38}]}, "structure": {"cell": {"a": 6.873}, "sites": [["Sr", "4a", 0.337, 0.337, 0.337], ["Mg", "4a", 0.652, 0.652, 0.652], ["Ni", "4a", 0.0612, 0.0612, 0.0612], ["H", "4a", 0.9279, 0.9279, 0.9279], ["H", "12b", 0.0398, 0.5816, 0.2337]], "relaxed_in": "r²SCAN", "starting_structure": "a measured one, of the deuterated compound, from the Crystallography Open Database"}, "ground_state": {"method": "r²SCAN", "program": "our DFT code", "energy_above_hull_meV_per_atom": 0, "magnetic_order": "none"}, "notes_on_the_results": {"notes": ["Charges from +2 to −2 were calculated, in a supercell of 56 atoms whose images lie 9.7 Å apart. There, at one mean-value k-point, away from Γ, VASP relaxed 16 defect structures with PBEsol, and then, with r²SCAN, the best at each charge that the defect held. A relaxation stops, often at its first step in the second functional, once it is predicted to gain under 4 meV more in the first or 8 meV in the second, and that gain is counted. One that runs out of steps may have up to 50 meV left. The size correction (after Kumagai and Oba) uses a static permittivity of 17.4.", "VASP then ran DD-RSH-CAM on five of the defect's structures and on the perfect cell, with the atoms held. Those are the states that were stable in r²SCAN or might become so, and the hybrid hasn't tested any other charge. The valence-band top is the perfect cell's highest level, moved by DD-RSH-CAM's own step from its k-point to the true top, and the gap of 3.2 eV is DD-RSH-CAM's by our DFT code. The step from the perfect cell's highest filled level to the valence-band top is 0.19 eV, by two DD-RSH-CAM runs in our DFT code on r²SCAN's structures: the perfect supercell at its one k-point, and the crystal's own cell on a k-mesh. Having only one k-point shifts that level, usually downwards through the exact exchange, and counting the step from it cancels that error. DD-RSH-CAM's share of exact exchange falls from 100% at short range to 16% at long range, which is the inverse of the crystal's electronic permittivity, and is half way between at 0.4 Å. Where a band edge is made of d levels whose shell isn't full, DD-RSH-CAM's gap can be far too wide: by 1 to 3 eV in the monoxides from MnO to NiO (Liu et al., 2020, J. Phys.: Condens. Matter 32, 015502). In our tests it is 0.7 eV too wide in TiO₂, whose shell is empty, and in LiCoO₂, whose cobalt has no moment, it is 6.5 eV where HSE06 gives 4.2.", "A charge of +1 isn't counted, since its last carriers may belong to the host, and stay near the defect only in so small a cell. But it may be a real state of the defect.", "As the Fermi level rises through the gap, the defect's charge seems to go from +1 to 0, then −1, then −2. (+1/0) isn't settled, and came out 1.46 eV above the valence-band top and 1.73 eV below the conduction-band bottom. (0/−1) lies 2.63 eV above the valence-band top and 0.56 eV below the conduction-band bottom. (−1/−2) lies 2.81 eV above the valence-band top and 0.38 eV below the conduction-band bottom.", "At a charge of 0, with two unpaired electrons and 85% of the atoms' spin on four Ni, its 9 nearest H (at first 2.51 to 2.91 Å away) move by up to 0.5 Å outwards. At a charge of −1, with one unpaired electron and 75% of the atoms' spin on one Ni, its 9 nearest H (at first 2.51 to 2.91 Å away) move by up to 0.3 Å outwards. At a charge of +1, with one unpaired electron and 92% of the atoms' spin on three Ni, its 9 nearest H (at first 2.51 to 2.91 Å away) move by up to 0.7 Å outwards. At a charge of −2, its 9 nearest H (at first 2.51 to 2.91 Å away) move by up to 0.3 Å outwards.", "At a charge of +1, DD-RSH-CAM leaves a force of 1.0 eV/Å, net of any in the perfect cell, on an atom, so that state might gain up to some tenths of an eV by relaxing.", "The charge −1 is stable by only 0.09 eV, which is within this method's error, so it may not be stable at all."]}, "run_times": {"this_property": ["Our DFT code, r²SCAN DFPT permittivity and Born charges with their ground state (28 atoms, 54 k-points, further k-points of its own for the field's response): 13 s on 16 vCPUs (AMD EPYC).", "Our DFT code, RPA@r²SCAN dielectric matrix at one q-point with its ground state (28 atoms, 4 k-points, 1,355 empty bands, 150 eV screening cutoff): 1.8 min on 16 vCPUs (Intel Xeon).", "Our DFT code, DD-RSH-CAM single point (28 atoms, 32 k-points): 82 s on 16 vCPUs (Intel Xeon).", "Our DFT code, DD-RSH-CAM's screened stand-in single point with band energies (28 atoms, 32 k-points, bands at 1 k-point): 1.8 min on 16 vCPUs (Intel Xeon).", "Our DFT code, r²SCAN single point (28 atoms, 32 k-points): 11 s on 4 vCPUs (Intel Xeon).", "Our DFT code, HSE06 single point with band energies (28 atoms, 32 k-points, bands at 1 k-point): 54 s on 16 vCPUs (Intel Xeon).", "Our DFT code, r²SCAN single point with band energies (28 atoms, 54 k-points, bands at 4 k-points): 11 s on 4 vCPUs (Intel Xeon).", "Our DFT code, r²SCAN DFPT Γ-point phonons, permittivity and Born charges with their ground state (28 atoms, 54 k-points, further k-points of its own for the field's response): 38 s on 16 vCPUs (AMD EPYC).", "pydefect, finite-size charge corrections, 20 runs: 2 to 3 s each on 4 vCPUs (AMD EPYC), summing to 48 s.", "Our DFT code, DD-RSH-CAM single point of the perfect supercell for the step to the valence-band top (56 atoms, 1 k-point): 10 s on 16 vCPUs (Intel Xeon).", "Our DFT code, DD-RSH-CAM single point with band edges for the step to the valence-band top (28 atoms, 64 k-points): 48 s on 16 vCPUs (Intel Xeon).", "Its runs, timed or not, include those on the perfect crystal, and the semilocal search for the defect's structures."]}}